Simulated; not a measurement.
{"formula": "YHf2Co2", "space_group": "I4/mmm", "property": "orbital make-up of the electronic states", "method": {"name": "r²SCAN, with Löwdin's projections of the states", "program": "our DFT code", "known_error": "In our tests on 61 crystals, our DFT code and VASP agreed within 0.05 eV on a centre and 1 point on a share nine times in ten, but another choice of orbitals often changes a share by 10 to 60% of itself, and typically moves a centre by 0.1 eV, or by 0.3 for an early metal's d and 0.7 for a metal's p."}, "notes": ["Our DFT code projects the states on free atoms' orbitals, made orthogonal by Löwdin's method, and our own script averages over energy, so counts and shares are approximate.", "A shell's centre is the mean energy of the middle 80% of its filled states, over all its element's atoms, and its marks are the means around their 10% and 90% points. Its count includes its share of the bonds, so a formally empty shell has one too.", "Energies are from the Fermi level, and states are counted down to −12 eV, or −17 for Y 4d and Hf 5d. A shell may have gaps between its marks, so its centre is a mean and needn't be a level. Weight in a distant band can pull a mark far out, and the centre too.", "Densities of states are of both spins, and are converged to about 5%, except beside narrow peaks and in dips. Those at the Fermi level are averaged over about 0.1 eV, so beside a steep edge they take in its tail.", "The rest of the states lies in shells that aren't named, such as most elements' outer s, or in no orbital, as between the atoms. Most metals' empty p shells aren't projected on, so their neighbours' counts and shares take in part of that weight.", "The d shell of Y is wide enough to take in part of the neighbours' states, so its weight in the filled states and at the Fermi level can be too high.", "These states are calculated without spin–orbit coupling, which would split Hf 5d.", "The remaining notes are on the crystal's structure and ground state.", "r²SCAN puts the magnetic metals Cr, Fe and Co too low in energy beside many of their compounds, so one that has been made can seem unstable, most of all where that element is among its competing phases."], "values": {"filled_shells": {"Y 4d": {"electrons_per_atom": 2.0, "centre_eV": -1.91, "lower_mark_eV": -3.8, "upper_mark_eV": -0.3}, "Hf 5d": {"electrons_per_atom": 3.2, "centre_eV": -1.83, "lower_mark_eV": -3.4, "upper_mark_eV": -0.3}, "Co 3d": {"electrons_per_atom": 7.9, "centre_eV": -1.73, "lower_mark_eV": -2.7, "upper_mark_eV": -0.8}}, "states_at_the_fermi_level_per_eV_per_atom": 0.58, "mean_states_per_eV_per_atom_in_ranges_from_the_fermi_level": {"−1.5 to 0 eV": 1.42, "−0.3 to 0 eV": 0.85, "0 to 0.3 eV": 0.46, "0 to 1.5 eV": 0.74}, "shares_at_the_fermi_level_percent": {"Hf 5d": 37, "Co 3d": 26, "Y 4d": 19, "the rest": 19}, "states_at_the_fermi_level_per_eV_per_atom_of_its_element": {"Y 4d": 0.55, "Hf 5d": 0.53, "Co 3d": 0.37}}, "structure": {"cell": {"a": 4.348, "c": 10.062}, "sites": [["Y", "2a", 0, 0, 0], ["Hf", "4d", 0, 0.5, 0.25], ["Co", "4e", 0, 0, 0.3909]], "relaxed_in": "r²SCAN", "starting_structure": "a calculated one from the Open Quantum Materials Database"}, "ground_state": {"method": "r²SCAN", "program": "our DFT code", "energy_above_hull_meV_per_atom": 192, "magnetic_order": "none"}, "notes_on_the_results": {"notes": ["Within 1.5 eV of the Fermi level the density of states, per eV and atom and averaged over about 0.1 eV, is highest (3.01) at −1.35 eV. It stays above half of that from −1.78 to −1.02 eV, which reaches beyond those 1.5 eV. Within 1.5 eV of the Fermi level it is lowest (0.44) at +0.15 eV."]}, "run_times": {"this_property": ["Our DFT code, r²SCAN single point with density of states (5 atoms, 9×9×9 k-mesh, 17×17×17 k-mesh for the density of states): 47 s on 4 vCPUs (AMD EPYC)."]}}